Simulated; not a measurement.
{"series": "HCl* → Cl* + H* on MnP-type RhSi(011)", "what_changes": "the layer that covers the face", "about": "These values are gathered from the members' own records, and the series may have further members that aren't given here. A pair of members is compared in the methods that have both. The methods disagree on it if two put it in opposite orders, each by more than any stated margin, and it's otherwise too close to tell if one is within that margin. Signs are counted likewise. A percentage is null where the mean size is within the margin. Agreement between methods doesn't show that they're right.", "quantities": [{"quantity": "the top above the free molecule, in eV", "methods_and_checks": ["Plane-wave PAW DFT. rev-vdW-DF2 made the structures and vibrations, from starts that learned potentials proposed, and r²SCAN+rVV10, optB88-vdW and RPBE are single points on those structures. optB88-vdW is close kin to rev-vdW-DF2, so their agreement shows little. RPBE has no dispersion, so it binds large fragments too weakly, to the slab and to each other. A star marks what is adsorbed. Energies are electronic, with no zero-point energy unless they say so. PET-MAD ran with D3 dispersion. A covered cell keeps its whole layer, and no barrier to getting through that is counted. Against 15 barriers of small molecules on Ru, Rh, Ir and NiAl, derived from measurements (three are those of functionals that match molecular beams, one of them RPBE), the mean absolute error was 0.41 eV (46% of the mean size) in rev-vdW-DF2, 0.50 (55%) in r²SCAN+rVV10, 0.35 (39%) in optB88-vdW and 0.16 (18%) in RPBE. On average rev-vdW-DF2 put the 7 from the gas 0.56 eV (77%) too low, the 5 splittings on the surface 0.29 eV (31%) too low and the 3 recombinations 0.28 eV (22%) too high. In rev-vdW-DF2, 29 differences between them of over 0.2 eV (0.87 on average) were 58% off, and 86% had the right sign. So rev-vdW-DF2 missed our pass mark (0.2 eV and 25%, with differences under 50% off and 85% right in sign). RPBE met it. Trends between faces are barely tested. No measured case had a halogen, a precursor or a large ligand, or was on Mo or a silicide. That check is of clean faces. Among spectators only two values were checked, water's binding among O on Ru and CO's barrier to burning among O on Rh (with 0.44 of a layer, against the measured 0.5), and the mean absolute error was 0.18 eV (20% of the mean size) in rev-vdW-DF2, 0.33 (37%) in r²SCAN+rVV10, 0.18 (21%) in optB88-vdW and 0.27 (30%) in RPBE. These are too few for a pass."], "members": [{"member": "none", "rev-vdW-DF2": -0.25, "r²SCAN+rVV10": -0.26, "optB88-vdW": -0.25, "RPBE": 0.14}, {"member": "Cl*, 14 in the cell, or 8.8 a nm²", "note": "Its own record lists doubts.", "rev-vdW-DF2": 0.23, "r²SCAN+rVV10": 0.19, "optB88-vdW": 0.29, "RPBE": 1.2}], "agreement": {"margin": 0.05, "all methods but RPBE": {"on_each_member's_sign": {"agree": 2, "disagree": 0}, "on_each_pair's_order": {"agree": 1, "disagree": 0}}, "all methods": {"on_each_member's_sign": {"agree": 1, "disagree": 1}, "on_each_pair's_order": {"agree": 1, "disagree": 0}}, "r²SCAN+rVV10 against rev-vdW-DF2": {"on_each_member's_sign": {"agree": 2, "disagree": 0}, "on_each_pair's_order": {"agree": 1, "disagree": 0}, "mean_difference": -0.025, "mean_absolute_difference_as_percent_of_the_mean_size": 10.4, "mean_absolute_difference_in_changes_between_members_as_percent_of_their_mean_size": 6.2}, "optB88-vdW against rev-vdW-DF2": {"on_each_member's_sign": {"agree": 2, "disagree": 0}, "on_each_pair's_order": {"agree": 1, "disagree": 0}, "mean_difference": 0.03, "mean_absolute_difference_as_percent_of_the_mean_size": 12.5, "mean_absolute_difference_in_changes_between_members_as_percent_of_their_mean_size": 12.5}, "RPBE against rev-vdW-DF2": {"on_each_member's_sign": {"agree": 1, "disagree": 1}, "on_each_pair's_order": {"agree": 1, "disagree": 0}, "mean_difference": 0.68, "mean_absolute_difference_as_percent_of_the_mean_size": 283.3, "mean_absolute_difference_in_changes_between_members_as_percent_of_their_mean_size": 120.8}}}]}